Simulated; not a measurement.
{"formula": "Hg3AsSe4I", "space_group": "P6_3mc", "property": "dielectric response", "method": {"name": "r²SCAN perturbation theory for the field, and r²SCAN+rVV10 finite displacements for the vibrations, at 0 K", "program": "dft", "known_error": "In our tests against measurements, in r²SCAN, electronic permittivities of main-group and closed-shell compounds were typically 4% too high (65 crystals), and static ones under 20 were 4% off (85, mostly measured at room temperature)."}, "notes": ["The indices and the reflectance, at normal incidence, hold well below the gap and above the vibrations, and the polarisability is by Clausius and Mossotti's relation. A single permittivity is a mean over directions, and the single index and the reflectance follow from the mean electronic permittivity. The principal indices are listed lowest first, and the birefringence is their spread.", "Tensors have x along a and y in the plane of a and b, and a Born tensor is that of the atom at its site's listed position, with a row for each direction of the field. An element's sites are numbered in the structure's order.", "The listed frequencies are harmonic, at Γ and transverse, with each degenerate set given once. Stability away from Γ wasn't calculated.", "The static permittivity is for a cell that keeps its shape, so it leaves out any part from a piezoelectric strain.", "The values leave out spin–orbit coupling.", "The remaining notes are on the crystal's structure and ground state.", "The gap in r²SCAN+rVV10 is typically 20 to 30% too narrow, by our tests.", "With spin–orbit coupling a gap in r²SCAN+rVV10 is usually too narrow, so it needn't be nearer the real one than the gap without."], "caution": "The crystal's structure or ground state is in some doubt; see the notes after the results.", "values": {"static_permittivity": 16.3, "electronic_permittivity": 8.32, "ionic_permittivity": 8.01, "refractive_index": 2.88, "principal_refractive_indices": [2.511, 3.054, 3.054], "birefringence": 0.543, "reflectance_below_the_gap": 0.235, "electronic_polarisability_Å3_per_formula_unit": 44.0, "static_permittivity_tensor": [[19.1, 0, 0], [0, 19.1, 0], [0, 0, 10.9]], "electronic_permittivity_tensor": [[9.32, 0, 0], [0, 9.32, 0], [0, 0, 6.3]], "born_charges_e": [{"site": "Hg", "mean": 2.61, "tensor": [[2.93, 0.03, -0.37], [0.03, 2.97, 0.22], [0.14, -0.08, 1.93]]}, {"site": "As", "mean": 1.51, "tensor": [[2.25, 0, 0], [0, 2.25, 0], [0, 0, 0.03]]}, {"site": "Se1", "mean": -1.99, "tensor": [[-2.32, 0, 0], [0, -2.32, 0], [0, 0, -1.33]]}, {"site": "Se2", "mean": -1.77, "tensor": [[-2.51, 0.31, 0.04], [0.31, -2.15, -0.02], [-0.27, 0.16, -0.65]]}, {"site": "I", "mean": -2.04, "tensor": [[-1.8, 0, 0], [0, -1.8, 0], [0, 0, -2.52]]}], "infrared_active_frequencies_cm-1": [23, 49, 57, 58, 74, 80, 88, 135, 161, 167, 177, 192, 236, 273], "permittivity_that_each_adds": [1.72, 0.0, 0.96, 1.47, 1.3, 0.04, 0.44, 1.44, 0.0, 0.02, 0.26, 0.07, 0.28, 0.0], "other_optical_frequencies_cm-1": [24, 26, 27, 31, 43, 47, 54, 68, 75, 80, 97, 135, 142, 142, 165, 168, 176, 190, 235, 274], "highest_polar_longitudinal_frequency_cm-1": 273}, "structure": {"cell": {"a": 7.75, "c": 9.986}, "sites": [["Hg", "6c", 0.4965, 0.5035, 0], ["As", "2a", 0, 0, 0.011], ["Se", "2b", "1/3", "2/3", 0.1381], ["Se", "6c", 0.1509, 0.8491, 0.3788], ["I", "2b", "1/3", "2/3", 0.7211]], "relaxed_in": "r²SCAN+rVV10", "starting_structure": "a measured one from the Crystallography Open Database"}, "ground_state": {"method": "r²SCAN+rVV10", "program": "dft", "energy_above_hull_meV_per_atom": 0, "magnetic_order": "none"}, "notes_on_the_results": {"notes": ["Of the 8.01 that the ions add to the mean permittivity, 1.72 comes from the vibration at 23 cm⁻¹ (kinetic energy 93% Hg), 1.47 from that at 58 cm⁻¹ (79% I) and 1.44 from that at 135 cm⁻¹ (81% Se and 17% Hg). The polar vibrations' mean frequency, weighted by what each adds and taken over inverse squares, is 43 cm⁻¹.", "The lowest optical vibration's kinetic energy is 93% Hg, and the highest one's 53% As and 47% Se.", "The remaining notes are on the crystal's structure and ground state.", "The ground state's band edges weren't searched for again with spin–orbit coupling, so its gap with that may be too wide."]}, "run_times": {"this_property": ["r²SCAN+rVV10 finite-difference Γ-point phonons with their ground state (18 atoms, 48 k-points): 5.0 min on 16 vCPUs (Intel Xeon).", "r²SCAN DFPT permittivity and Born charges with their ground state (18 atoms, 48 k-points, 100-point k-mesh for the density and further k-points of its own for the field's response): 2.0 min on 16 vCPUs (AMD EPYC).", "Together these used 1.9 vCPU-hours."]}}